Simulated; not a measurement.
{"formula": "SbF3", "space_group": "Ama2", "property": "relaxed structure and ground state", "method": {"name": "LAK", "program": "VASP 6.6.1", "in_general": "The crystal is relaxed with density functional theory in VASP, a plane-wave PAW code, using LAK, a meta-GGA functional, with spin. DFT starts from a learned potential's guess (PET-MAD or PET-OMat) where that lies near the starting structure, and from the starting structure too where the guess goes far. A few collinear magnetic orders are tried wherever a moment survives, and the relaxation keeps the starting symmetry unless such an order lowers it. All this is at 0 K, for perfectly ordered crystals, without zero-point energy, spin–orbit coupling, a Hubbard U or long-range dispersion forces. VASP gives the energies, forces and stresses, and our own optimiser moves the atoms and the cell, with the stress corrected for the finite cutoff."}, "values": {"volume_Å3_per_atom": 16.13, "density_g_per_cm3": 4.6, "formation_energy_eV_per_atom": -2.59, "band_gap_eV": 5.12, "least_direct_gap_eV": 5.62, "magnetic_order": "none"}, "structure": {"cell": {"a": 7.336, "b": 7.409, "c": 4.748}, "sites": [["Sb", "4b", 0.25, 0.2072, 0], ["F", "4b", 0.25, 0.4612, 0.1372], ["F", "8c", 0.0731, 0.2931, 0.7137]], "relaxed_in": "LAK", "starting_structure": "a measured one from the Crystallography Open Database", "before_relaxation": {"space_group": "Ama2", "cell": {"a": 7.26, "b": 7.46, "c": 4.95}, "sites": [["Sb", "4b", 0.25, 0.2138, 0], ["F", "4b", 0.25, 0.4474, 0.153], ["F", "8c", 0.0685, 0.294, 0.7398]]}}, "measured": ["Measured at an unlisted temperature: a = 7.260 Å, b = 7.460 Å and c = 4.950 Å (Journal of the Chemical Society A: Inorganic, Physical, Theoretical, page 2751, 1970; COD 1527327). The relaxed volume is 3.7% smaller. In the measured cell, the relaxed fractional coordinates put every atom within 0.11 Å of its measured place. One Sb atom's 3 nearest F in the measured crystal lie at a mean of 1.92 Å, and in the relaxed one the same atoms lie at a mean of 1.99 Å. Either the calculation or the measurement may be at fault, since published coordinates are often much less sure than the cell."], "notes_on_the_results": {"notes": ["Relaxed SbF₃: space group Ama2, 8 atoms in the primitive cell, 16.13 Å³ per atom, 4.60 g/cm³", "Neighbours: Sb has 6 F (3 at 1.98 to 1.99 and 3 at 2.51 to 2.58 Å) [SbF₃ trigonal pyramid]. F1 has 2 Sb at 1.99 and 2.51 Å (156° apart). F2 has 2 Sb at 1.98 and 2.58 Å (151° apart).", "The strongest bonds, judged by their lengths, form chains, and the shortest contact between those is Sb–F at 2.58 Å.", "Formation energy: −2.590 eV per atom, from rhombohedral Sb (space group R-3m) and F₂ molecules.", "Magnetism: no moments survive from a start with parallel spins.", "Band gap (LAK): 5.12 eV, indirect, from the zone-boundary point k = (0, 1, 0) to Γ. The least direct gap is 5.62 eV, at Γ. Here k is in the reciprocal axes of the conventional cell."]}, "run_times": {"this_calculation": ["VASP, LAK single point (8 atoms, 48 k-points, spin-polarised, light settings): 81 s on 4 vCPUs (Intel Xeon).", "The learned potential PET-OMat, finite-difference Hessian to precondition DFT's relaxation, 2 runs (8 atoms): 9 to 10 s each on 4 vCPUs (AMD EPYC).", "VASP, LAK relaxation (8 atoms, 48 k-points, 6 steps): 4.8 min on 4 vCPUs (Intel Xeon).", "VASP, LAK relaxation (8 atoms, 144 k-points, 4 steps): 3.3 min on 16 vCPUs (Intel Xeon).", "VASP, LAK single point with band energies (8 atoms, 75 k-points, bands at 96 k-points): 4.4 min on 4 vCPUs (Intel Xeon).", "Together these used 96 vCPU-minutes."]}}